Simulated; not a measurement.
{"formula": "CaCuF5", "space_group": "C2/c", "property": "orbital make-up of the electronic states", "method": {"name": "r²SCAN, with Löwdin's projections of the states", "program": "our DFT code", "known_error": "In our tests on 61 crystals, our DFT code and VASP agreed within 0.05 eV on a centre and 1 point on a share nine times in ten, but another choice of orbitals often changes a share by 10 to 60% of itself, and typically moves a centre by 0.1 eV, or by 0.3 for an early metal's d and 0.7 for a metal's p."}, "notes": ["Our DFT code projects the states on free atoms' orbitals, made orthogonal by Löwdin's method, and our own script averages over energy, so counts and shares are approximate.", "A shell's centre is the mean energy of the middle 80% of its filled states, over all its element's atoms, and its marks are the means around their 10% and 90% points. Its count includes its share of the bonds, so a formally empty shell has one too.", "What a shell has below the lowest energy that is counted, as in the 2s bands of N, O and F, is left out, so its count can be short.", "Energies are from the valence-band top, and states are counted down to −12 eV. A shell may have gaps between its marks, so its centre is a mean and needn't be a level. Weight in a distant band can pull a mark far out, and the centre too.", "The shares of the highest filled and the lowest empty state are means over any states that are degenerate with them. Those within 0.3 eV can differ, since a flatter band nearby can outweigh that state.", "The rest of the states lies in shells that aren't named, such as most elements' outer s, or in no orbital, as between the atoms. Most metals' empty p shells aren't projected on, so their neighbours' counts and shares take in part of that weight.", "The empty d shell of Ca is projected on for the shares, and not for the counts.", "The d shell of Ca is wide enough to take in part of the neighbours' states, so its weight in the filled states can be too high.", "The remaining notes are on the crystal's structure and ground state.", "r²SCAN can choose the wrong magnetic order, or give one to a crystal that really has none."], "caution": "The crystal's structure or ground state is in some doubt; see the notes after the results.", "structure": {"cell": {"a": 8.902, "b": 6.374, "c": 7.491, "beta": 114.98}, "sites": [["Ca", "4e", 0, 0.454, 0.25], ["Cu", "4a", 0, 0, 0], ["F", "4e", 0, 0.0663, 0.25], ["F", "8f", 0.0132, 0.293, 0.9747], ["F", "8f", 0.2278, 0.0221, 0.6173]], "relaxed_in": "r²SCAN", "starting_structure": "a calculated one from the Alexandria database"}, "values": {"filled_shells": {"Cu 3d": {"electrons_per_atom": 8.6, "centre_eV": -3.41, "lower_mark_eV": -5.5, "upper_mark_eV": -0.9}, "F 2p": {"electrons_per_atom": 5.7, "centre_eV": -1.98, "lower_mark_eV": -4.4, "upper_mark_eV": -0.5}}, "shares_within_0.3_eV_of_the_valence_band_top_percent": {"F 2p": 68, "Cu 3d": 28, "Ca 3d": 1, "the rest": 3}, "shares_within_0.3_eV_of_the_conduction_band_bottom_percent": {"Cu 3d": 60, "F 2p": 36, "Ca 3d": 1, "the rest": 3}, "shares_of_the_highest_filled_state_percent": {"F 2p": 70, "Cu 3d": 27, "the rest": 3}, "shares_of_the_lowest_empty_state_percent": {"Cu 3d": 63, "F 2p": 33, "the rest": 3}}, "ground_state": {"method": "r²SCAN", "program": "our DFT code", "energy_above_hull_meV_per_atom": 9, "magnetic_order": "antiferromagnetic"}, "notes_on_the_results": {"notes": ["The remaining notes are on the crystal's structure and ground state.", "The crystal's relaxation began in space group P-1 with 14 atoms in the primitive cell, and ended within 0.03 Å of the higher symmetry of space group C2/c.", "Without a U, the gap in r²SCAN of a compound with moments on an open d shell can be several times too narrow."]}, "run_times": {"this_property": ["Our DFT code, r²SCAN single point with density of states, 2 runs (28 atoms, 60 k-points, 528-point k-mesh for the density of states, spin-polarised): 1.8 to 1.9 min each on 16 vCPUs (AMD EPYC).", "Of these, the runs added for the analysis of the shells (methods run: r²SCAN) used 30 vCPU-minutes.", "Of these, the runs added for the analysis of the band edges (methods run: r²SCAN) used 28 vCPU-minutes.", "A calculation may also rest on runs that weren't added for it."]}}